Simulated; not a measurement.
{"formula": "Ca2Cu", "space_group": "C2/m", "property": "orbital make-up of the electronic states", "method": {"name": "r²SCAN, with Löwdin's projections of the states", "program": "our DFT code", "known_error": "In our tests on 61 crystals, our DFT code and VASP agreed within 0.05 eV on a centre and 1 point on a share nine times in ten, but another choice of orbitals often changes a share by 10 to 60% of itself, and typically moves a centre by 0.1 eV, or by 0.3 for an early metal's d and 0.7 for a metal's p."}, "notes": ["Our DFT code projects the states on free atoms' orbitals, made orthogonal by Löwdin's method, and our own script averages over energy, so counts and shares are approximate.", "A shell's centre is the mean energy of the middle 80% of its filled states, over all its element's atoms, and its marks are the means around their 10% and 90% points. Its count includes its share of the bonds, so a formally empty shell has one too.", "Energies are from the Fermi level, and states are counted down to −12 eV. A shell may have gaps between its marks, so its centre is a mean and needn't be a level. Weight in a distant band can pull a mark far out, and the centre too.", "Densities of states are of both spins, and are converged to about 5%, except beside narrow peaks and in dips. Those at the Fermi level are averaged over about 0.1 eV, so beside a steep edge they take in its tail.", "The empty d shell of Ca is projected on for the shares, and not for the counts.", "The d shell of Ca is wide enough to take in part of the neighbours' states, so its weight at the Fermi level can be too high."], "caution": "Some of these results are doubtful; see the notes after them.", "values": {"filled_shells": {"Cu 3d": {"electrons_per_atom": 9.9, "centre_eV": -3.03, "lower_mark_eV": -3.5, "upper_mark_eV": -2.6}}, "states_at_the_fermi_level_per_eV_per_atom": 0.73, "mean_states_per_eV_per_atom_in_ranges_from_the_fermi_level": {"−1.5 to 0 eV": 0.48, "−0.3 to 0 eV": 0.57, "0 to 0.3 eV": 0.78, "0 to 1.5 eV": 1.0}, "shares_at_the_fermi_level_percent": {"Ca 3d": 53, "Cu 3d": 2, "the rest": 45}, "states_at_the_fermi_level_per_eV_per_atom_of_its_element": {"Ca 3d": 0.58, "Cu 3d": 0.049}}, "structure": {"cell": {"a": 13.104, "b": 3.978, "c": 8.72, "beta": 127.81}, "sites": [["Ca", "4i", 0.0789, 0, 0.3757], ["Ca", "4i", 0.3207, 0, 0.9109], ["Cu", "4i", 0.3945, 0, 0.3379]], "relaxed_in": "r²SCAN", "starting_structure": "a calculated one from the Alexandria database"}, "ground_state": {"method": "r²SCAN", "program": "our DFT code", "energy_above_hull_meV_per_atom": 29, "magnetic_order": "none"}, "notes_on_the_results": {"notes": ["Within 1.5 eV of the Fermi level the density of states, per eV and atom and averaged over about 0.1 eV, is highest (1.27) at +0.70 eV. Within 1.5 eV of the Fermi level it is lowest (0.36) at −1.20 eV.", "The rest of the states lies in shells that aren't named, such as most elements' outer s, or in no orbital, as between the atoms. At the Fermi level it is so large that the named shells are a poor description. Most metals' empty p shells aren't projected on, so their neighbours' counts and shares take in part of that weight.", "The remaining notes are on the crystal's structure and ground state.", "The crystal lies 29 meV per atom above another structure of this formula, one from the Materials Project in space group Pnma."]}, "run_times": {"this_property": ["Our DFT code, r²SCAN single point with density of states, 2 runs (6 atoms, 10×10×10 k-mesh, 18×18×18 k-mesh for the density of states): 2.0 to 2.1 min each on 16 vCPUs (Intel Xeon).", "Of these, the runs added for the analysis of the shells (methods run: r²SCAN) used 34 vCPU-minutes.", "Of these, the runs added for the analysis of the Fermi level (methods run: r²SCAN) used 33 vCPU-minutes.", "A calculation may also rest on runs that weren't added for it."]}}